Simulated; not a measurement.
{"formula": "Cs6AuI2Br3", "space_group": "C2/m", "property": "Bader charges", "method": {"name": "r²SCAN+rVV10, with Bader's analysis of the density", "program": "our DFT code", "known_error": "In our tests on over 100 crystals, our DFT code's and VASP's mean charges of an element differed by 0.01 e in the median, and by about 0.3 e at most, in perchlorates, where our DFT code's match a calculation with all the electrons."}, "notes": ["A Bader charge is not an oxidation state: in a salt it's usually smaller, and in an alloy it also counts how the atoms share the space.", "Our own script averages the atoms' charges, and gives any maximum of the density on a bond between two like atoms of a non-metal or metalloid to those atoms.", "The values leave out spin–orbit coupling.", "The remaining notes are on the crystal's structure and ground state.", "In our tests on compounds of Rh, Ir, Pd, Pt or Au with oxygen or a halogen, the gap in r²SCAN+rVV10 was typically 30 to 50% narrower than HSE06's, which may itself be too wide."], "values": {"mean_charges_e": {"Cs": 0.82, "Au": -0.79, "I": -0.8, "Br": -0.84}, "mean_basin_volumes_Å3": {"Cs": 41.4, "Au": 54.2, "I": 62.1, "Br": 49.1}}, "structure": {"cell": {"a": 22.712, "b": 5.204, "c": 10.433, "beta": 103.49}, "sites": [["Cs", "4i", 0.1627, 0, 0.5943], ["Cs", "4i", 0.1654, 0, 0.0703], ["Cs", "4i", 0.4949, 0, 0.2468], ["Au", "2a", 0, 0, 0], ["I", "4i", 0.3344, 0, 0.6676], ["Br", "2c", 0, 0, 0.5], ["Br", "4i", 0.3311, 0, 0.1645]], "relaxed_in": "r²SCAN+rVV10", "starting_structure": "a calculated one from the Alexandria database"}, "ground_state": {"method": "r²SCAN+rVV10", "program": "our DFT code", "energy_above_hull_meV_per_atom": 59, "magnetic_order": "none"}, "notes_on_the_results": {"notes": ["The basins leave out 4% of the cell, where the density is under 0.001 electrons per bohr³."]}, "run_times": {"this_property": ["Our DFT code, r²SCAN+rVV10 single point with Bader charges (12 atoms, 80 k-points): 31 s on 16 vCPUs (Intel Xeon)."]}}